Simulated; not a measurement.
{"formula": "YbBr2", "space_group": "Pbca", "property": "phonon spectrum", "method": {"name": "harmonic phonons by finite displacements in r²SCAN+rVV10", "program": "The DFT code for the forces and phonopy 4.13 for the interpolation, with our own scripts for the force constants and sums", "known_error": "In our tests of r²SCAN on insulators without moments, the highest optical frequency at Γ, without any longitudinal shift, was typically 1.3% from the measured one (91 crystals) and the entropy at 298 K 1.2% (62), with nine in ten within about 6 and 4%, but one soft polar mode was 30% too low."}, "notes": ["The force constants are from frozen waves at 8 distinct wavevectors, on a superlattice that is at least 13 Å across.", "The LO–TO splitting is from Born charges and ε∞ found by perturbation theory with r²SCAN.", "The optical frequencies at Γ are without the shift of the longitudinal modes.", "The sums over the modes are given whether or not the crystal survives to each temperature, and leave out anharmonicity and thermal expansion.", "An instability between the calculated wavevectors could be missed, as could a weak one to a uniform strain.", "The Debye temperature is that of a Debye spectrum with the same mean frequency, and can lie far from the usual one, which rests on the sound waves.", "The dispersion's lines are in the reciprocal axes of the conventional cell, and run from Γ up to the wave that doubles the primitive cell. A point with * is interpolated, which is least sure for the lowest branches, and can make a real mode imaginary. At ζ = 0 the longitudinal modes have their shift for that direction.", "Wavevectors q are in the reciprocal axes of the conventional cell.", "The values leave out spin–orbit coupling.", "The remaining notes are on the crystal's structure and ground state.", "A real form can lie above another if it is made at high pressure or temperature. DFT can also misrank two forms, as r²SCAN puts rutile above anatase, and hcp Co above bcc.", "r²SCAN binds trivalent Yb too weakly, by about 0.6 eV for each Yb atom beyond its usual error, and divalent YbCl₂ by 0.4, in our tests against measurement.", "r²SCAN puts ytterbium's filled 4f states too high, so the real gap may be much wider than r²SCAN's.", "With spin–orbit coupling a gap in r²SCAN+rVV10 is usually too narrow, so it needn't be nearer the real one than the gap without."], "caution": "The crystal's structure or ground state is in some doubt; see the notes after the results.", "values": {"has_imaginary_modes": false, "highest_frequency_cm-1": 169, "optical_frequencies_at_gamma_cm-1": [30, 36, 39, 41, 48, 50, 51, 51, 52, 52, 53, 54, 56, 57, 62, 65, 68, 68, 70, 71, 71, 72, 73, 77, 77, 81, 81, 85, 85, 86, 86, 90, 91, 94, 97, 97, 100, 102, 102, 103, 106, 107, 108, 109, 112, 113, 114, 117, 120, 122, 122, 126, 132, 138, 140, 142, 142, 142, 144, 148, 150, 150, 152, 154, 161, 162, 163, 164, 167], "highest_longitudinal_frequency_at_gamma_cm-1": 169, "frequencies_at_zone_boundary_cm-1": {"q = (0, 1/2, 0)": [17, 17, 21, 21, 32, 32, 47, 47, 47, 47, 51, 51, 56, 56, 57, 57, 61, 61, 61, 61, 68, 68, 71, 71, 75, 75, 79, 79, 82, 82, 85, 85, 87, 87, 92, 92, 94, 94, 98, 98, 104, 104, 106, 106, 107, 107, 111, 111, 114, 114, 120, 120, 121, 121, 134, 134, 140, 140, 141, 141, 143, 143, 150, 150, 150, 150, 162, 162, 163, 163, 168, 168], "q = (1/2, 0, 0)": [31, 31, 34, 34, 43, 43, 44, 44, 49, 49, 53, 53, 54, 54, 57, 57, 62, 62, 62, 62, 67, 67, 69, 69, 76, 76, 80, 80, 84, 84, 85, 85, 99, 99, 99, 99, 100, 100, 103, 103, 106, 106, 109, 109, 109, 109, 112, 112, 121, 121, 122, 122, 125, 125, 129, 129, 136, 136, 141, 141, 146, 146, 146, 146, 147, 147, 154, 154, 154, 154, 160, 160], "q = (0, 0, 1/2)": [33, 33, 37, 37, 39, 39, 42, 42, 47, 47, 54, 54, 57, 57, 59, 59, 62, 62, 65, 65, 68, 68, 70, 70, 74, 74, 78, 78, 80, 80, 84, 84, 89, 89, 90, 90, 93, 93, 93, 93, 103, 103, 104, 104, 111, 111, 112, 112, 117, 117, 120, 120, 126, 126, 129, 129, 139, 139, 140, 140, 145, 145, 152, 152, 153, 153, 157, 157, 160, 160, 164, 164], "q = (0, 1/2, 1/2)": [34, 34, 34, 34, 40, 40, 40, 40, 50, 50, 50, 50, 58, 58, 58, 58, 64, 64, 64, 64, 69, 69, 69, 69, 76, 76, 76, 76, 82, 82, 82, 82, 90, 90, 90, 90, 93, 93, 93, 93, 103, 103, 103, 103, 112, 112, 112, 112, 119, 119, 119, 119, 127, 127, 127, 127, 140, 140, 140, 140, 148, 148, 148, 148, 153, 153, 153, 153, 164, 164, 164, 164], "q = (1/2, 1/2, 0)": [35, 35, 35, 35, 41, 41, 41, 41, 49, 49, 49, 49, 56, 56, 56, 56, 63, 63, 63, 63, 70, 70, 70, 70, 78, 78, 78, 78, 83, 83, 83, 83, 99, 99, 99, 99, 103, 103, 103, 103, 105, 105, 105, 105, 111, 111, 111, 111, 122, 122, 122, 122, 127, 127, 127, 127, 139, 139, 139, 139, 143, 143, 143, 143, 151, 151, 151, 151, 158, 158, 158, 158], "q = (1/2, 0, 1/2)": [42, 42, 42, 42, 44, 44, 44, 44, 46, 46, 46, 46, 52, 52, 52, 52, 62, 62, 62, 62, 65, 65, 65, 65, 83, 83, 83, 83, 91, 91, 91, 91, 95, 95, 95, 95, 102, 102, 102, 102, 108, 108, 108, 108, 119, 119, 119, 119, 123, 123, 123, 123, 128, 128, 128, 128, 133, 133, 133, 133, 142, 142, 142, 142, 150, 150, 150, 150, 156, 156, 156, 156], "q = (1/2, 1/2, 1/2)": [42, 42, 42, 42, 43, 43, 43, 43, 50, 50, 50, 50, 50, 50, 50, 50, 61, 61, 61, 61, 63, 63, 63, 63, 85, 85, 85, 85, 89, 89, 89, 89, 96, 96, 96, 96, 102, 102, 102, 102, 109, 109, 109, 109, 117, 117, 117, 117, 125, 125, 125, 125, 127, 127, 127, 127, 133, 133, 133, 133, 141, 141, 141, 141, 153, 153, 153, 153, 154, 154, 154, 154]}, "dispersion_cm-1": {"(ζ, 0, 0)": {"ζ = 0": [0, 0, 0, 30, 36, 39, 41, 48, 50, 51, 51, 52, 53, 55, 55, 56, 57, 62, 65, 68, 68, 70, 71, 71, 72, 73, 77, 77, 81, 81, 85, 85, 86, 89, 90, 91, 94, 97, 98, 100, 102, 103, 103, 106, 107, 108, 112, 113, 114, 117, 120, 122, 122, 126, 132, 138, 140, 141, 142, 142, 142, 144, 150, 150, 150, 152, 154, 161, 162, 163, 164, 167], "ζ = 1/4*": [17, 18, 34, 35, 40, 41, 42, 44, 48, 49, 49, 53, 56, 57, 57, 59, 60, 61, 63, 65, 65, 66, 70, 72, 73, 77, 78, 79, 82, 85, 87, 87, 93, 94, 94, 95, 96, 100, 100, 102, 102, 105, 105, 106, 107, 111, 112, 112, 114, 114, 121, 122, 122, 126, 126, 138, 140, 141, 141, 142, 143, 144, 148, 149, 149, 152, 154, 156, 158, 160, 161, 164], "ζ = 1/2": [31, 31, 34, 34, 43, 43, 44, 44, 49, 49, 53, 53, 54, 54, 57, 57, 62, 62, 62, 62, 67, 67, 69, 69, 76, 76, 80, 80, 84, 84, 85, 85, 99, 99, 99, 99, 100, 100, 103, 103, 106, 106, 109, 109, 109, 109, 112, 112, 121, 121, 122, 122, 125, 125, 129, 129, 136, 136, 141, 141, 146, 146, 146, 146, 147, 147, 154, 154, 154, 154, 160, 160]}, "(0, ζ, 0)": {"ζ = 0": [0, 0, 0, 31, 36, 39, 41, 48, 50, 51, 51, 52, 52, 53, 55, 56, 57, 62, 65, 68, 70, 71, 71, 72, 72, 73, 77, 77, 81, 81, 85, 85, 86, 86, 90, 91, 97, 97, 99, 100, 102, 103, 103, 106, 107, 108, 109, 112, 113, 117, 120, 120, 122, 122, 132, 134, 138, 140, 142, 142, 142, 144, 148, 150, 150, 152, 161, 162, 163, 164, 167, 169], "ζ = 1/4*": [9, 11, 16, 26, 30, 42, 44, 45, 49, 49, 50, 52, 53, 55, 56, 57, 57, 61, 64, 66, 68, 68, 71, 72, 73, 76, 77, 80, 80, 81, 85, 86, 86, 88, 89, 92, 95, 97, 98, 99, 103, 104, 104, 106, 107, 108, 109, 112, 113, 116, 120, 120, 121, 121, 133, 134, 138, 141, 141, 141, 143, 144, 148, 150, 150, 151, 161, 162, 162, 164, 167, 169], "ζ = 1/2": [17, 17, 21, 21, 32, 32, 47, 47, 47, 47, 51, 51, 56, 56, 57, 57, 61, 61, 61, 61, 68, 68, 71, 71, 75, 75, 79, 79, 82, 82, 85, 85, 87, 87, 92, 92, 94, 94, 98, 98, 104, 104, 106, 106, 107, 107, 111, 111, 114, 114, 120, 120, 121, 121, 134, 134, 140, 140, 141, 141, 143, 143, 150, 150, 150, 150, 162, 162, 163, 163, 168, 168]}, "(0, 0, ζ)": {"ζ = 0": [0, 0, 0, 30, 36, 39, 41, 48, 50, 51, 51, 52, 52, 53, 55, 56, 57, 62, 67, 68, 68, 71, 71, 71, 72, 73, 77, 77, 81, 81, 85, 85, 86, 86, 90, 91, 94, 97, 97, 100, 102, 103, 103, 106, 107, 109, 112, 112, 113, 114, 117, 122, 122, 126, 131, 132, 138, 140, 142, 142, 144, 148, 150, 150, 152, 154, 160, 162, 163, 164, 164, 167], "ζ = 1/4*": [17, 20, 34, 35, 37, 41, 42, 45, 47, 48, 50, 53, 54, 55, 56, 59, 60, 61, 63, 64, 64, 69, 71, 73, 73, 76, 78, 80, 80, 83, 85, 86, 86, 87, 92, 92, 93, 93, 99, 100, 100, 102, 103, 104, 106, 108, 110, 116, 116, 116, 119, 120, 123, 129, 130, 131, 136, 138, 140, 142, 144, 148, 148, 152, 152, 154, 159, 161, 161, 162, 164, 164], "ζ = 1/2": [33, 33, 37, 37, 39, 39, 42, 42, 47, 47, 54, 54, 57, 57, 59, 59, 62, 62, 65, 65, 68, 68, 70, 70, 74, 74, 78, 78, 80, 80, 84, 84, 89, 89, 90, 90, 93, 93, 93, 93, 103, 103, 104, 104, 111, 111, 112, 112, 117, 117, 120, 120, 126, 126, 129, 129, 139, 139, 140, 140, 145, 145, 152, 152, 153, 153, 157, 157, 160, 160, 164, 164]}}, "density_of_states": {"bin_width_cm-1": 10, "percent_of_modes": [0, 0, 1, 4, 9, 9, 9, 5, 8, 8, 9, 7, 7, 5, 8, 8, 3]}, "mean_frequency_cm-1": 96, "mean_frequency_by_element_cm-1": {"Yb": 76, "Br": 106}, "debye_temperature_of_the_mean_frequency_K": 184, "widest_gap_cm-1": 0, "zero_point_energy_meV_per_atom": 17.8, "vibrational_free_energy_meV_per_atom": {"50 K": 16, "100 K": 8, "200 K": -23, "298 K": -66, "600 K": -243, "1000 K": -537}, "vibrational_entropy_J_per_K_mol_atoms": {"50 K": 9.1, "100 K": 21.5, "200 K": 37.2, "298 K": 46.8, "600 K": 64.1, "1000 K": 76.8}, "isochoric_heat_capacity_J_per_K_mol_atoms": {"50 K": 14.0, "100 K": 21.0, "200 K": 23.8, "298 K": 24.4, "600 K": 24.8, "1000 K": 24.9}, "isochoric_specific_heat_at_298_K_J_per_g_K": 0.22, "mean_on_site_force_constant_N_per_m": {"Yb": 70, "Br": 59}, "rms_displacement_along_one_axis_at_298_K_Å": {"Yb": 0.119, "Br": 0.126}, "rms_displacement_along_one_axis_at_0_K_Å": {"Yb": 0.04, "Br": 0.049}, "rms_displacement_by_axis_at_298_K_Å": {"Yb": {"a": 0.122, "b": 0.121, "c": 0.112}, "Br": {"a": 0.13, "b": 0.128, "c": 0.121}}}, "structure": {"cell": {"a": 6.985, "b": 13.496, "c": 7.279}, "sites": [["Yb", "8c", 0.223, 0.1097, 0.0517], ["Br", "8c", 0.0068, 0.0346, 0.7316], ["Br", "8c", 0.1615, 0.7039, 0.3918]], "relaxed_in": "r²SCAN+rVV10", "starting_structure": "a calculated one from the Materials Project"}, "ground_state": {"method": "r²SCAN+rVV10", "program": "dft", "energy_above_hull_meV_per_atom": 11, "magnetic_order": "none"}, "notes_on_the_results": {"notes": ["The zone's boundary is listed only where a wave doubles the cell. The softest mode there has 53% of its kinetic energy on Yb and 47% on Br, and moves the atoms mostly along a.", "The spectrum has no gap wider than 6 cm⁻¹.", "The remaining notes are on the crystal's structure and ground state.", "The crystal lies 11 meV per atom above another structure of this formula, one built by analogy with a form of YbI₂, in space group P-3m1.", "The ground state's band edges weren't searched for again with spin–orbit coupling, so its gap with that may be too wide."]}, "run_times": {"this_property": ["r²SCAN+rVV10 single point, 83 runs: from 16 s (24 atoms, 64 k-points) to 4.7 min (48 atoms, 32 k-points) on 16 vCPUs, summing to 2.4 h.", "r²SCAN DFPT permittivity and Born charges with their ground state (24 atoms, 36 k-points, 144-point k-mesh for the field's response in a reduced basis): 7.0 min on 16 vCPUs (AMD EPYC).", "phonopy, phonon spectrum and thermal properties from given force constants (24 atoms): 4 s on 4 vCPUs (AMD EPYC).", "phonopy, phonon density of states from given force constants (24 atoms): 2 s on 4 vCPUs (AMD EPYC).", "phonopy, phonon dispersion from given force constants (24 atoms): 2 s on 4 vCPUs (AMD EPYC).", "Together these used 40 vCPU-hours."]}}